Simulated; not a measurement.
{"formula": "Bi4(BO3)4(O2)", "space_group": "P-1", "property": "orbital make-up of the electronic states", "method": {"name": "r²SCAN, with Löwdin's projections of the states", "program": "our DFT code", "known_error": "In our tests on 61 crystals, our DFT code and VASP agreed within 0.05 eV on a centre and 1 point on a share nine times in ten, but another choice of orbitals often changes a share by 10 to 60% of itself, and typically moves a centre by 0.1 eV, or by 0.3 for an early metal's d and 0.7 for a metal's p."}, "notes": ["Our DFT code projects the states on free atoms' orbitals, made orthogonal by Löwdin's method, and our own script averages over energy, so counts and shares are approximate.", "A shell's centre is the mean energy of the middle 80% of its filled states, over all its element's atoms, and its marks are the means around their 10% and 90% points. Its count includes its share of the bonds, so a formally empty shell has one too.", "What a shell has below the lowest energy that is counted, as in the 2s bands of N, O and F, is left out, so its count can be short.", "Energies are from the valence-band top, and states are counted down to −12 eV, or −17 for Bi 6s. A shell may have gaps between its marks, so its centre is a mean and needn't be a level. Weight in a distant band can pull a mark far out, and the centre too.", "The shares of the highest filled and the lowest empty state are means over any states that are degenerate with them. Those within 0.3 eV can differ, since a flatter band nearby can outweigh that state.", "The rest of the states lies in shells that aren't named, such as most elements' outer s, or in no orbital, as between the atoms.", "These states are calculated without spin–orbit coupling, which would split Bi 6p.", "The remaining notes are on the crystal's structure and ground state.", "Where the moments lie on non-metals, the gap in r²SCAN can be far narrower than a hybrid functional's.", "r²SCAN can choose the wrong magnetic order, or give one to a crystal that really has none."], "caution": "The crystal's structure or ground state is in some doubt; see the notes after the results.", "structure": {"cell": {"a": 6.425, "b": 6.504, "c": 7.984, "alpha": 109.87, "beta": 110.45, "gamma": 91.13}, "sites": [["Bi", "2i", 0.2025, 0.3381, 0.2056], ["Bi", "2i", 0.2669, 0.2101, 0.6365], ["B", "2i", 0.1717, 0.6605, 0.6276], ["B", "2i", 0.1889, 0.8373, 0.2364], ["O", "2i", 0.0307, 0.2046, 0.8837], ["O", "2i", 0.0999, 0.8158, 0.5477], ["O", "2i", 0.1173, 0.6303, 0.7713], ["O", "2i", 0.2936, 0.0523, 0.3616], ["O", "2i", 0.3022, 0.5113, 0.5599], ["O", "2i", 0.3231, 0.6743, 0.2351], ["O", "2i", 0.4827, 0.0103, 0.0721]], "relaxed_in": "r²SCAN", "starting_structure": "a calculated one from the Alexandria database"}, "values": {"filled_shells": {"Bi 6s": {"electrons_per_atom": 1.8, "centre_eV": -8.33, "lower_mark_eV": -10.2, "upper_mark_eV": -1.2}, "Bi 6p": {"electrons_per_atom": 1.3, "centre_eV": -4.11, "lower_mark_eV": -6.5, "upper_mark_eV": -1.4}, "B 2p": {"electrons_per_atom": 1.0, "centre_eV": -4.7, "lower_mark_eV": -6.9, "upper_mark_eV": -2.7}, "O 2p": {"electrons_per_atom": 4.8, "centre_eV": -3.4, "lower_mark_eV": -7.6, "upper_mark_eV": -0.9}}, "shares_within_0.3_eV_of_the_valence_band_top_percent": {"O 2p": 79, "Bi 6s": 12, "Bi 6p": 6, "B 2p": 1, "the rest": 2}, "shares_within_0.3_eV_of_the_conduction_band_bottom_percent": {"O 2p": 91, "Bi 6s": 4, "Bi 6p": 2, "B 2p": 1, "the rest": 2}, "shares_of_the_highest_filled_state_percent": {"O 2p": 80, "Bi 6s": 13, "Bi 6p": 5, "B 2p": 1, "the rest": 2}, "shares_of_the_lowest_empty_state_percent": {"O 2p": 88, "Bi 6p": 6, "B 2p": 2, "Bi 6s": 2, "the rest": 2}, "other_spins_edge_below_the_valence_band_top_eV": 0.03, "other_spins_edge_above_the_conduction_band_bottom_eV": 2.93, "top_and_bottom_have_opposite_spins": false}, "ground_state": {"method": "r²SCAN", "program": "our DFT code", "energy_above_hull_meV_per_atom": 68, "magnetic_order": "ferromagnetic", "kind_of_order_is_decided_in_this_method": false}, "notes_on_the_results": {"notes": ["The remaining notes are on the crystal's structure and ground state.", "The magnetic order is undecided, since the lowest states are too close to rank with confidence.", "The gap depends on the order: in r²SCAN and on the same k-points, another state, with opposed spins and no net moment, has a gap that is 0.14 eV wider."]}, "run_times": {"this_property": ["Our DFT code, r²SCAN single point with density of states (22 atoms, 5×5×5 k-mesh, 720-point k-mesh for the density of states, spin-polarised): 2.8 min on 16 vCPUs (AMD EPYC)."]}}